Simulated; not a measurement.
{"formula": "B4C", "space_group": "Cm", "property": "vacancy", "of": {"defect": "C vacancy", "site": ["C", "2a", 0.5729, 0, 0.9232], "charge": 0}, "method": {"name": "r²SCAN supercell, relaxed in a fixed cell", "program": "dft", "known_error": "In 25 pure metals the vacancy's energy was 0.3 eV from the measured one on average and up to 1.1 eV off, and five vacancies other than O's in compounds with a gap were 0.2 to 1.1 eV too low; no alloy or metallic compound was checked, and of magnetic compounds only two oxides, whose O vacancies were 0.3 and 0.9 eV too high."}, "notes": ["It is in a supercell of 120 atoms that repeats every 10.1 Å.", "In the compound the chemical potential of C is at most its element's, and wherever it is lower, the vacancy costs less by as much.", "Only the neutral defect was calculated, though in a crystal with a gap a charged one may cost less.", "An element's sites are numbered in the order in which the structure lists them.", "The remaining notes are on the crystal's structure and ground state.", "The gap in r²SCAN is typically 20 to 30% too narrow, by our tests."], "values": {"formation_energy_with_its_atom_put_in_its_element_eV": 2.9, "element_as": "graphite (space group P6_3/mmc)", "change_of_net_moment_muB": 0.0}, "structure": {"cell": {"a": 8.753, "b": 5.594, "c": 5.045, "beta": 118.8}, "sites": [["B", "2a", 0, 0, 0], ["B", "2a", 0.1852, 0, 0.6568], ["B", "2a", 0.3834, 0, 0.6312], ["B", "2a", 0.6939, 0, 0.8083], ["B", "4b", 0.0249, 0.1625, 0.324], ["B", "4b", 0.1327, 0.2568, 0.1185], ["B", "4b", 0.2509, 0.2543, 0.5141], ["B", "4b", 0.3566, 0.161, 0.304], ["C", "2a", 0.1965, 0, 0.9944], ["C", "2a", 0.5729, 0, 0.9232], ["C", "2a", 0.8177, 0, 0.701]], "relaxed_in": "r²SCAN", "starting_structure": "a calculated one from the Alexandria database"}, "ground_state": {"method": "r²SCAN", "program": "dft", "energy_above_hull_meV_per_atom": 0, "magnetic_order": "none"}, "notes_on_the_results": {"notes": ["Of the sites that DFT relaxed, the cheapest is C2. With no atom moved, it would take 7.13 eV in a run without spin, and perhaps less with spin.", "Relaxing moves the nearest atoms: 4 B by between 0.62 Å inwards and 0.03 Å outwards. The distances that shorten by 0.4 Å or more, to under 3.6 Å, are 2 B–B from 2.32 to 1.74 Å, 2 B–B from 3.62 to 3.04 Å, 2 B–C from 3.49 to 2.99 Å, 2 B–B from 4.03 to 3.36 Å and 1 B–C from 4.09 to 3.50 Å.", "The crystal's gap in r²SCAN is 3.22 eV, and the vacancy leaves 2.0 empty states in it, about 1.0 eV above the valence band. Its filled levels lie in the valence band or near it, so any electrons that it frees have gone there.", "A learned potential (PET-OMat) gave DFT its first guesses, and found no other low minimum by pushing the atoms around this vacancy. From the undistorted crystal, DFT reached the same energy. Also relaxed: C3, 0.15 eV higher (its largest move is B's 0.63 Å and its tightest new contact is B–B at 1.73 Å). A further site was relaxed only with that potential, which puts C1 higher, though it can misrank them."]}, "run_times": {"this_property": ["The learned potential PET-OMat, relaxations of a supercell with a vacancy (119 atoms, 3 defect positions): 3.3 min on 16 vCPUs (AMD EPYC).", "r²SCAN relaxation in a fixed cell, 5 runs (9 k-points): from 55 s (120 atoms, 5 steps) to 4.5 min (119 atoms, 9 steps) on 16 vCPUs, summing to 13 min.", "r²SCAN single point, 11 runs (119 atoms): from 13 s (9 k-points) to 1.9 min (9 k-points, spin-polarised) on 16 vCPUs, summing to 9.9 min.", "r²SCAN single point, 2 runs (15 atoms): 3 s (72 k-points) and 6 s (192 k-points) on 4 vCPUs (AMD EPYC).", "Together these used 6.9 vCPU-hours.", "Its runs, timed or not, include those on the perfect crystal, but not any shared ones behind its element's energy."]}}